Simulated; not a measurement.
{"formula": "Sc5Pt", "space_group": "C2/m", "property": "relaxed structure and formation energy", "method": {"name": "r²SCAN", "program": "dft", "known_error": "On alloys and other crystals with few anions or none in our tests, it missed measured formation enthalpies by 0.05 eV per atom and volumes by 1.5% on average. Its competing phases and elements may have used any of our builds. Put on one zero, their energies agreed within 0.13 meV per atom in nine of ten, but about one magnetic run in fifty ended in another state."}, "notes": ["A learned potential took the relaxation's first steps, and DFT finished it. No distortion of lower symmetry was looked for, except any that an order of spins or orbitals brings, so the crystal may be unstable against one.", "The values with spin–orbit coupling rest on a further run, with no atom moved and the spins started along c. All the others leave it out.", "The hull is built from a list of measured and predicted phases of these elements, in the same method. Most of those were relaxed by a learned potential and then loosely by DFT, which in a few left the potential's cell as it was.", "In our tests the cohesive energies of 22 transition metals missed by 0.4 eV per atom on average, and a compound carries its elements' errors in proportion.", "The states at the Fermi level are averaged over about 0.1 eV.", "A label such as Sc1 counts that element's sites, in the structure's order.", "The formation energy is relative to hcp Sc (ferromagnetic in r²SCAN, unlike the real metal; the moments lower that metal by about 40 meV per Sc atom) and fcc Pt.", "Our list of phases has no other structure of this formula, so none was compared.", "r²SCAN can give a metal moments that are too large, or that the real one lacks, and can choose the wrong order."], "structure": {"cell": {"a": 11.155, "b": 3.417, "c": 7.64, "beta": 112.08}, "sites": [["Sc", "2a", 0, 0, 0], ["Sc", "4i", 0.3317, 0, 0.2044], ["Sc", "4i", 0.3606, 0, 0.6321], ["Pt", "2c", 0, 0, 0.5]], "relaxed_in": "r²SCAN", "before_relaxation": {"source": "a calculated one from the Alexandria database", "space_group": "C2/m", "cell": {"a": 11.132, "b": 3.416, "c": 7.549, "beta": 111.55}, "sites": [["Sc", "2a", 0, 0, 0], ["Sc", "4i", 0.3333, 0, 0.2016], ["Sc", "4i", 0.3591, 0, 0.6365], ["Pt", "2c", 0, 0, 0.5]]}}, "values": {"formation_energy_eV_per_atom": -0.439, "energy_above_hull_meV_per_atom": 85, "cohesive_energy_eV_per_atom": 4.74, "band_gap_eV": 0.0, "states_at_fermi_level_per_eV_per_atom": 0.8, "unenhanced_sommerfeld_coefficient_mJ_per_K2_per_mol_of_atoms": 1.89, "density_g_per_cm3": 5.17, "volume_Å3_per_atom": 22.49, "magnetic_order": "ferromagnetic", "kind_of_order_is_decided_in_this_method": true, "net_moment_μB_per_formula_unit": 1.21, "formation_energy_with_spin_orbit_eV_per_atom": -0.434, "band_gap_with_spin_orbit_eV": 0.0, "states_at_fermi_level_with_spin_orbit_per_eV_per_atom": 0.8, "dimensions_of_bonding": 3, "is_polar": false, "nearest_neighbours_Å": {"Sc–Pt": 2.74, "Sc–Sc": 3.06}, "neighbours": {"Sc1": "12 Sc at 3.15 to 3.43 Å", "Sc2": "2 Pt at 2.89 Å and 11 Sc at 3.16 to 3.43 Å", "Sc3": "2 Pt at 2.74 Å (77° apart) and 10 Sc at 3.06 to 3.42 Å", "Pt": "8 Sc (4 at 2.74 and 4 at 2.89 Å) [cube]"}, "shortest_distances_of_other_pairs_Å": {"Pt–Pt": 3.42}, "lowest_mixture_of_other_formulas": [{"formula": "Sc2Pt", "space_group": "Pnma", "share_of_atoms": 0.5, "formation_energy_eV_per_atom": -1.047, "structure_is_from": "the Materials Project"}, {"formula": "Sc", "share_of_atoms": 0.5}], "energy_above_that_mixture_meV_per_atom": 85}, "run_times": {"relaxation_and_ground_state": ["The learned potential PET-MAD, first guess at the structure, which DFT may not use (6 atoms): 9 s on 4 vCPUs (AMD EPYC).", "r²SCAN single point, 7 runs (6 atoms): from 9 s (240 k-points, light settings) to 29 s (288 k-points, spin-polarised, light settings) on 4 vCPUs (AMD EPYC), summing to 2.5 min.", "r²SCAN single point, 11 runs (spin-polarised): from 14 s (12 atoms, 120 k-points, light settings) to 1.8 min (24 atoms, 72 k-points, light settings) on 16 vCPUs (AMD EPYC), summing to 7.4 min.", "r²SCAN relaxation (6 atoms, 288 k-points, spin-polarised, 5 steps): 18 s on 16 vCPUs (AMD EPYC).", "r²SCAN single point with band energies (6 atoms, 900 k-points, bands at 463 k-points, spin-polarised): 38 s on 16 vCPUs (AMD EPYC).", "r²SCAN single point with density of states (6 atoms, 144 k-points, 1,152-point k-mesh for the density of states, spin-polarised): 22 s on 16 vCPUs (AMD EPYC).", "r²SCAN+SOC single point with density of states (6 atoms, 144 k-points, 1,152-point k-mesh for the density of states): 54 s on 16 vCPUs (AMD EPYC).", "Together these used 2.7 vCPU-hours."]}}